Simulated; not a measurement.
{"formula": "C16H10N4O4PbS2", "space_group": "P2/c", "property": "relaxed structure and formation energy", "method": {"name": "r²SCAN+rVV10", "program": "dft", "known_error": "On molecular and organic crystals with hydrogen in our tests, none with a Hubbard U, it put 14 formation energies 0.1 eV per atom below their measured enthalpies, and made volumes 5% too small, on average. Its competing phases and elements may have used any of our builds. Put on one zero, their energies agreed within 0.13 meV per atom in nine of ten, but about one magnetic run in fifty ended in another state."}, "notes": ["The values with spin–orbit coupling rest on a further run, with no atom moved. All the others leave it out.", "The hull is built from a list of measured and predicted phases of these elements, in the same method. Most of those were relaxed by a learned potential and then loosely by DFT, which in a few left the potential's cell as it was.", "Without spin–orbit coupling, which lowers free atoms of Tl, Pb, Bi and Po, the cohesive energy is too high.", "The formation energy leaves out zero-point energy, which matters with so much hydrogen, and in our tests those of compounds rich in N–H bonds lay 0.06 to 0.19 eV per atom below their measured enthalpies.", "The cohesive energy is relative to free atoms, and not to free molecules.", "An organic compound can lie far above the hull and still keep, since its bonds change only over high barriers.", "The groups are judged by their atoms' distances, and leave out bonds to metals.", "A label such as C1 counts that element's sites, in the structure's order.", "The formation energy is relative to fcc Pb, graphite, O₂ molecules, N₂ molecules, H₂ molecules and orthorhombic S₈.", "Our list of phases has no other structure of this formula, so none was compared.", "In a crystal of molecules, the gap in r²SCAN+rVV10 was typically 35 to 45% narrower than by G₀W₀ in our tests."], "structure": {"cell": {"a": 10.93, "b": 4.741, "c": 15.47, "beta": 99.66}, "sites": [["Pb", "2e", 0, -0.0037, 0.25], ["C", "4g", 0.1411, 0.3997, 0.1817], ["C", "4g", 0.156, 0.2484, 0.5652], ["C", "4g", 0.2117, 0.3853, 0.6423], ["C", "4g", 0.2235, 0.0456, 0.5301], ["C", "4g", 0.3341, 0.3184, 0.6808], ["C", "4g", 0.3277, 0.3265, 0.9578], ["C", "4g", 0.3466, 0.0249, 0.0686], ["C", "4g", 0.4015, 0.1169, 0.6446], ["O", "4g", 0.0315, 0.3357, 0.144], ["O", "4g", 0.187, 0.2828, 0.254], ["N", "4g", 0.3574, 0.4716, 0.406], ["N", "4g", 0.4022, 0.2301, 0.0273], ["H", "4g", 0.0627, 0.3043, 0.5345], ["H", "4g", 0.2953, 0.3987, 0.3544], ["H", "4g", 0.3758, 0.4308, 0.7393], ["H", "4g", 0.4424, 0.3748, 0.4251], ["H", "4g", 0.4964, 0.0674, 0.6735], ["S", "4g", 0.1793, 0.1651, 0.9383]], "relaxed_in": "r²SCAN+rVV10", "before_relaxation": {"source": "a measured one from the Crystallography Open Database", "space_group": "P2/c", "cell": {"a": 10.909, "b": 4.827, "c": 15.98, "beta": 100.02}, "sites": [["Pb", "2e", 0, 0.0356, 0.25], ["C", "4g", 0.1357, 0.4242, 0.1796], ["C", "4g", 0.1541, 0.246, 0.562], ["C", "4g", 0.207, 0.3655, 0.6396], ["C", "4g", 0.2228, 0.048, 0.5281], ["C", "4g", 0.3264, 0.2875, 0.6806], ["C", "4g", 0.3286, 0.3158, 0.958], ["C", "4g", 0.3425, 0.0332, 0.0682], ["C", "4g", 0.394, 0.0934, 0.6445], ["O", "4g", 0.0321, 0.3413, 0.1401], ["O", "4g", 0.1764, 0.3328, 0.2523], ["N", "4g", 0.3579, 0.4889, 0.4062], ["N", "4g", 0.4003, 0.234, 0.0281], ["H", "4g", 0.0754, 0.2979, 0.5341], ["H", "4g", 0.3061, 0.4455, 0.3611], ["H", "4g", 0.3603, 0.3675, 0.7324], ["H", "4g", 0.4286, 0.406, 0.4177], ["H", "4g", 0.474, 0.047, 0.6712], ["S", "4g", 0.1817, 0.1475, 0.9359]]}}, "values": {"formation_energy_eV_per_atom": -0.261, "energy_above_hull_meV_per_atom": 180, "cohesive_energy_eV_per_atom": 5.3, "band_gap_eV": 2.93, "gap_is_direct": false, "least_direct_gap_eV": 2.95, "density_g_per_cm3": 2.49, "volume_Å3_per_atom": 10.68, "magnetic_order": "none", "formation_energy_with_spin_orbit_eV_per_atom": -0.254, "band_gap_with_spin_orbit_eV": 2.92, "least_direct_gap_with_spin_orbit_eV": 2.93, "covalent_groups_of_non_metals_per_formula_unit": {"C8H5N2O2S": 2}, "dimensions_of_bonding": 0, "is_polar": false, "nearest_neighbours_Å": {"N–H": 1.02, "C–H": 1.08, "C–O": 1.27, "C–N": 1.32, "C–C": 1.38, "C–S": 1.74, "Pb–O": 2.36}, "neighbours": {"Pb": "4 O (2 at 2.36 and 2 at 2.45 Å) and 2 S at 3.32 Å", "C1": "2 O at 1.27 and 1.28 Å (120° apart) and 1 C at 1.47 Å", "C2, C5 and C8": "1 H at 1.08 Å and 2 C at 1.38 to 1.41 Å (C–C–C 118 to 121°)", "C3": "3 C (1 at 1.40, 1 at 1.41 and 1 at 1.47 Å)", "C4": "2 C at 1.38 and 1.42 Å (122° apart) and 1 S at 1.74 Å", "C6": "2 N at 1.32 Å (124° apart) and 1 S at 1.77 Å", "C7": "1 N at 1.36 Å and 2 C at 1.40 and 1.42 Å", "O1 and O2": "1 C at 1.27 to 1.28 Å and 1 Pb at 2.36 to 2.45 Å (C–O–Pb 91 to 95°)", "N1": "2 H at 1.02 and 1.03 Å (122° apart) and 1 C at 1.32 Å", "N2": "2 C at 1.32 and 1.36 Å (112° apart)", "H1, H3 and H5": "1 C at 1.08 Å", "H2": "1 N at 1.02 Å, facing 1 O at 1.87 Å (N–H···O 176°)", "H4": "1 N at 1.03 Å, facing 1 N at 1.87 Å (N–H···N 172°)", "S": "2 C at 1.74 and 1.77 Å (89° apart) and 1 Pb at 3.32 Å"}, "shortest_distances_of_other_pairs_Å": {"Pb–C": 2.77}, "lowest_mixture_of_other_formulas": [{"formula": "C", "share_of_atoms": 0.413}, {"formula": "(NH4)2SO4", "space_group": "Pna2_1", "share_of_atoms": 0.261, "formation_energy_eV_per_atom": -0.92, "structure_is_from": "the Materials Project"}, {"formula": "NH4CH2O2N", "space_group": "Ibam", "share_of_atoms": 0.212, "formation_energy_eV_per_atom": -0.731, "structure_is_from": "the Materials Project"}, {"formula": "PbS", "space_group": "Fm-3m", "share_of_atoms": 0.054, "formation_energy_eV_per_atom": -0.671, "structure_is_from": "the Materials Project"}, {"formula": "N2", "space_group": "P4_2/mnm", "share_of_atoms": 0.031, "formation_energy_eV_per_atom": -0.047, "structure_is_from": "the Materials Project"}, {"formula": "(NH4)2S5", "space_group": "P2_1/c", "share_of_atoms": 0.029, "formation_energy_eV_per_atom": -0.3, "structure_is_from": "the Materials Project"}], "energy_above_that_mixture_meV_per_atom": 180}, "measured": ["Measured at an unlisted temperature: a = 10.909 Å, b = 4.827 Å, c = 15.980 Å and β = 100.02° (Zhang et al., Acta Crystallographica E, 2010; COD 2228207). The relaxed volume is 4.6% smaller. In the measured cell, the relaxed fractional coordinates put every atom but H within 0.27 Å of its measured place, and every H within 0.36 Å. A measured place of H is often rough, above all where it was found with X-rays, which hardly see H and put it too near the atom that it is bonded to."], "notes_on_the_results": {"notes": ["DFT reaches this structure both by itself and after a learned potential has taken the relaxation's first steps. No distortion of lower symmetry was looked for, except any that an order of spins or orbitals brings, so the crystal may be unstable against one.", "The strongest bonds, judged by their lengths, form separate PbC₁₆O₄N₄H₁₀S₂ groups, and the shortest contact between those is N–H at 1.87 Å. Between atoms other than H it is O–N at 2.89 Å.", "No moments survive from a start with parallel spins.", "The band gap is indirect, from a point near k = (0.44, 0.28, −0.17) to the zone-boundary point k = (0, 0.5, 0). The least direct gap lies at the zone-boundary point k = (0, 0.5, 0). Here k is in the reciprocal axes of the conventional cell."]}, "run_times": {"relaxation_and_ground_state": ["The learned potential PET-MAD, first guess at the structure, which DFT may not use (74 atoms): 59 s on 4 vCPUs (AMD EPYC).", "r²SCAN+rVV10 single point, 3 runs (74 atoms): from 5 s (15 k-points) to 28 s (16 k-points, spin-polarised) on 16 vCPUs, summing to 49 s.", "r²SCAN+rVV10 relaxation, 5 runs (74 atoms): from 11 s (16 k-points, 2 steps) to 44 s (16 k-points, 12 steps) on 16 vCPUs (Intel Xeon), summing to 2.3 min.", "r²SCAN+rVV10 single point with band energies, 2 runs (74 atoms, 16 k-points): 29 s (bands at 20 k-points) and 30 s (bands at 42 k-points) on 16 vCPUs (Intel Xeon).", "r²SCAN+rVV10+SOC single point with band energies (74 atoms, 15 k-points, bands at 11 k-points): 43 s on 16 vCPUs (Intel Xeon).", "Together these used 81 vCPU-minutes."]}}